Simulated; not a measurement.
{"formula": "Ag2MgP2S6", "space_group": "C2/c", "property": "electronic permittivity and Born charges", "method": {"name": "HSE06 perturbation theory, with the ions held, on the structure from r²SCAN+rVV10", "program": "dft", "known_error": "In our tests of HSE06 on 19 crystals without moments, the electronic permittivity was typically 2% from the measured one, and at worst 35% too low."}, "notes": ["The indices and the reflectance, at normal incidence, hold well below the gap and above the vibrations, and the polarisability is by Clausius and Mossotti's relation. A single permittivity is a mean over directions, and the single index and the reflectance follow from the mean electronic permittivity. The principal indices are listed lowest first, and the birefringence is their spread.", "Tensors have x along a and y in the plane of a and b, and a Born tensor is that of the atom at its site's listed position, with a row for each direction of the field. An element's sites are numbered in the structure's order.", "The structure's stability wasn't tested in HSE06.", "The remaining notes are on the crystal's structure and ground state.", "r²SCAN+rVV10 puts Cu's and Ag's filled d levels too high, so such a compound's gap is typically 0.6 to 1.1 eV too narrow, and can close."], "caution": "Some of these results are doubtful; see the notes after them.", "values": {"electronic_permittivity": 5.47, "refractive_index": 2.34, "principal_refractive_indices": [2.087, 2.453, 2.455], "birefringence": 0.368, "reflectance_below_the_gap": 0.161, "electronic_polarisability_Å3_per_formula_unit": 32.6, "electronic_permittivity_tensor": [[6.02, 0, -0.01], [0, 6.03, 0], [-0.01, 0, 4.36]], "born_charges_e": [{"site": "Ag", "mean": 0.95, "tensor": [[1.02, -0.11, -0.04], [0.11, 1.02, 0.04], [0, 0.03, 0.82]]}, {"site": "Mg", "mean": 2.27, "tensor": [[2.59, 0, 0], [0, 2.64, 0], [0.05, 0, 1.57]]}, {"site": "P", "mean": 2.14, "tensor": [[2.63, -0.4, 0.02], [0.41, 2.59, -0.07], [-0.05, -0.07, 1.2]]}, {"site": "S1", "mean": -1.39, "tensor": [[-1.22, -0.43, 0.27], [-0.19, -2.09, 0.05], [0.15, 0.17, -0.87]]}, {"site": "S2", "mean": -1.45, "tensor": [[-1.59, 0.43, -0.06], [0.61, -1.7, -0.35], [0.1, -0.29, -1.06]]}, {"site": "S3", "mean": -1.38, "tensor": [[-2.14, 0.33, -0.2], [0.1, -1.14, -0.21], [-0.22, -0.06, -0.87]]}]}, "structure": {"cell": {"a": 6.327, "b": 10.947, "c": 13.342, "beta": 98.81}, "sites": [["Ag", "8f", 0.0412, 0.0821, 0.3651], ["Mg", "4e", 0, 0.4176, 0.25], ["P", "8f", 0.0302, 0.2507, 0.835], ["S", "8f", 0.0648, 0.4168, 0.6198], ["S", "8f", 0.1483, 0.1125, 0.618], ["S", "8f", 0.1508, 0.2768, 0.1226]], "relaxed_in": "r²SCAN+rVV10", "starting_structure": "a calculated one from the Alexandria database"}, "ground_state": {"method": "r²SCAN+rVV10", "program": "dft", "energy_above_hull_meV_per_atom": 0, "magnetic_order": "none"}, "notes_on_the_results": {"notes": ["Those differ slightly, which adds to the error of any difference between the runs, and can by itself fail a check.", "The field's k-mesh was a little too coarse. So HSE06's response is corrected by two thirds of the change that r²SCAN shows from that mesh to a converged one, since HSE06's electronic permittivity changed by about that share in our tests. Uncorrected, the mean electronic permittivity is 5.30.", "Light that passes straight through the layers has indices of 2.453 and 2.455, which differ by 0.002."]}, "run_times": {"this_property": ["HSE06 single point (22 atoms, 9 k-points): 12 s on 16 vCPUs (AMD EPYC).", "HSE06 DFPT permittivity and Born charges with their ground state (22 atoms, 9 k-points): 8.2 min on 16 vCPUs (AMD EPYC).", "r²SCAN DFPT permittivity and Born charges with their ground state (22 atoms, 9 k-points): 61 s on 16 vCPUs (Intel Xeon).", "r²SCAN DFPT permittivity and Born charges with their ground state (22 atoms, 32 k-points, further k-points of its own for the field's response): 35 s on 16 vCPUs (AMD EPYC).", "Together these used 2.7 vCPU-hours."]}}